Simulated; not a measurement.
{"formula": "C4H5BK2O7", "space_group": "P2_12_12_1", "property": "electric field gradients and quadrupole couplings", "method": {"name": "r²SCAN+rVV10", "program": "dft", "known_error": "In our tests on 74 crystals, 83 quadrupole couplings of various elements lay typically 10% from the measured ones, and within 25% four times in five, though small ones can be far off."}, "notes": ["The gradients are for atoms at rest. Vzz is the tensor's principal value of largest size. A coupling is the size of eQVzz/h, for the isotope's tabulated quadrupole moment Q (Stone, IAEA, INDC(NDS)-0833, 2021). A site's number counts its element's sites in the structure's order.", "Our tests had no ²H. Where water or a CH₃, NH₃ or NH₄ group turns, a measured coupling is an average, and can be far smaller.", "The remaining notes are on the crystal's structure and ground state.", "The gap in r²SCAN+rVV10 is typically 20 to 30% too narrow, by our tests."], "caution": "Some of these results are doubtful; see the notes after them.", "structure": {"cell": {"a": 6.371, "b": 10.253, "c": 13.011}, "sites": [["K", "4a", 0.0457, 0.128, 0.4188], ["K", "4a", 0.204, 0.4607, 0.8052], ["H", "4a", 0.0231, 0.3077, 0.2061], ["H", "4a", 0.1267, 0.2453, 0.9758], ["H", "4a", 0.0846, 0.2212, 0.6395], ["H", "4a", 0.1939, 0.0339, 0.0425], ["H", "4a", 0.2141, 0.0805, 0.2092], ["B", "4a", 0.2011, 0.886, 0.213], ["C", "4a", 0.0274, 0.1649, 0.9522], ["C", "4a", 0.0651, 0.0457, 0.9885], ["C", "4a", 0.0516, 0.4232, 0.5365], ["C", "4a", 0.1441, 0.7009, 0.6196], ["O", "4a", 0.0025, 0.3676, 0.6198], ["O", "4a", 0.0971, 0.7785, 0.25], ["O", "4a", 0.1344, 0.8155, 0.6545], ["O", "4a", 0.1292, 0.0077, 0.2382], ["O", "4a", 0.1291, 0.1282, 0.6493], ["O", "4a", 0.1779, 0.38, 0.4706], ["O", "4a", 0.2129, 0.3809, 0.1399]], "relaxed_in": "r²SCAN+rVV10", "starting_structure": "a measured one from the Crystallography Open Database"}, "values": {"sites": {"K1": {"Vzz_1e21_V_per_m2": 1.66, "asymmetry": 0.97, "isotope": "39K", "quadrupole_coupling_size_MHz": 2.42, "highest_NQR_line_MHz": 1.39}, "K2": {"Vzz_1e21_V_per_m2": 1.87, "asymmetry": 0.74, "isotope": "39K", "quadrupole_coupling_size_MHz": 2.73, "highest_NQR_line_MHz": 1.48}, "H1": {"Vzz_1e21_V_per_m2": 2.67, "asymmetry": 0.1, "isotope": "2H", "quadrupole_coupling_size_MHz": 0.184, "highest_NQR_line_MHz": 0.143}, "H2": {"Vzz_1e21_V_per_m2": 2.9, "asymmetry": 0.08, "isotope": "2H", "quadrupole_coupling_size_MHz": 0.201, "highest_NQR_line_MHz": 0.154}, "H3": {"Vzz_1e21_V_per_m2": 2.56, "asymmetry": 0.09, "isotope": "2H", "quadrupole_coupling_size_MHz": 0.177, "highest_NQR_line_MHz": 0.136}, "H4": {"Vzz_1e21_V_per_m2": 2.75, "asymmetry": 0.01, "isotope": "2H", "quadrupole_coupling_size_MHz": 0.19, "highest_NQR_line_MHz": 0.143}, "H5": {"Vzz_1e21_V_per_m2": 2.75, "asymmetry": 0.09, "isotope": "2H", "quadrupole_coupling_size_MHz": 0.19, "highest_NQR_line_MHz": 0.147}, "B": {"Vzz_1e21_V_per_m2": 2.54, "asymmetry": 0.01, "Vzz_axis": "at 89° to its shortest bond (to O)", "isotope": "11B", "quadrupole_coupling_size_MHz": 2.49, "highest_NQR_line_MHz": 1.25}, "C1": {"Vzz_1e21_V_per_m2": 2.54, "asymmetry": 0.47}, "C2": {"Vzz_1e21_V_per_m2": 3.54, "asymmetry": 0.31}, "C3": {"Vzz_1e21_V_per_m2": 3.95, "asymmetry": 0.2}, "C4": {"Vzz_1e21_V_per_m2": 3.71, "asymmetry": 0.32}, "O1": {"Vzz_1e21_V_per_m2": -11.8, "asymmetry": 0.59, "isotope": "17O", "quadrupole_coupling_size_MHz": 7.29, "highest_NQR_line_MHz": 2.06}, "O2": {"Vzz_1e21_V_per_m2": 9.2, "asymmetry": 0.36, "isotope": "17O", "quadrupole_coupling_size_MHz": 5.69, "highest_NQR_line_MHz": 1.67}, "O3": {"Vzz_1e21_V_per_m2": -13.2, "asymmetry": 0.53, "isotope": "17O", "quadrupole_coupling_size_MHz": 8.15, "highest_NQR_line_MHz": 2.33}, "O4": {"Vzz_1e21_V_per_m2": 9.68, "asymmetry": 0.28, "isotope": "17O", "quadrupole_coupling_size_MHz": 5.99, "highest_NQR_line_MHz": 1.77}, "O5": {"Vzz_1e21_V_per_m2": 9.22, "asymmetry": 0.28, "isotope": "17O", "quadrupole_coupling_size_MHz": 5.7, "highest_NQR_line_MHz": 1.69}, "O6": {"Vzz_1e21_V_per_m2": -12.6, "asymmetry": 0.48, "isotope": "17O", "quadrupole_coupling_size_MHz": 7.78, "highest_NQR_line_MHz": 2.24}, "O7": {"Vzz_1e21_V_per_m2": -11.6, "asymmetry": 0.71, "isotope": "17O", "quadrupole_coupling_size_MHz": 7.17, "highest_NQR_line_MHz": 1.99}}}, "ground_state": {"method": "r²SCAN+rVV10", "program": "dft", "energy_above_hull_meV_per_atom": 106, "magnetic_order": "none"}, "notes_on_the_results": {"notes": ["Among the atoms of B, Vzz lies along 4 different directions.", "By Löwdin's projections, B's p orbital along the axis of Vzz holds 0.55 electrons, and the two across it 0.60 each on average. These counts move charge from anions to cations, so they compare only between sites with like neighbours, and to about 0.03 electron. In our tests an imbalance of under 0.2 electron followed the gradient poorly.", "Where the asymmetry is near 1, Vzz's sign and axis say little."]}, "run_times": {"this_property": ["r²SCAN+rVV10 single point with electric field gradients (76 atoms, 54 k-points): 48 s on 16 vCPUs (AMD EPYC).", "r²SCAN+rVV10 single point (76 atoms, 54 k-points): 71 s on 16 vCPUs (AMD EPYC).", "Together these used 32 vCPU-minutes."]}}